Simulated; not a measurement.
{"series": "MoOCl3* → MoCl3* + O*, on the clean faces of conductors", "what_changes": "the face", "about": "These values are gathered from the members' own records, and the series may have further members that aren't given here. A pair of members is compared in the methods that have both. The methods disagree on it if two put it in opposite orders, each by more than any stated margin, and it's otherwise too close to tell if one is within that margin. Signs are counted likewise. A percentage is null where the mean size is within the margin. Agreement between methods doesn't show that they're right.", "quantities": [{"quantity": "the reaction's energy, in eV", "methods_and_checks": ["Plane-wave PAW DFT. rev-vdW-DF2 made the structures and vibrations, from starts that learned potentials proposed, and r²SCAN+rVV10, optB88-vdW and RPBE are single points on those structures. optB88-vdW is close kin to rev-vdW-DF2, so their agreement shows little, and RPBE has no dispersion, so it binds large fragments too weakly. A star marks what is adsorbed. Each fragment is alone in its cell on a clean face, where a film that grows is crowded and rough. Energies are electronic, with no zero-point energy unless they say so. Against 9 binding energies of H, O and small molecules on Ru, Rh and Ir, derived from measurements, the mean absolute error was 0.33 eV (29% of the mean size) in rev-vdW-DF2, 0.49 (43%) in r²SCAN+rVV10, 0.33 (29%) in optB88-vdW and 0.29 (25%) in RPBE. In rev-vdW-DF2, all of them were too strong. RPBE's error is mostly that of NH₃ and two alkanes, which it binds too weakly or not at all. In rev-vdW-DF2, 7 differences between them of over 0.2 eV (0.61 on average) were 25% off, and 100% had the right sign. So rev-vdW-DF2 missed our pass mark (0.2 eV and 25%, with differences under 50% off and 85% right in sign). Trends between faces are barely tested. No measured case had a halogen, a precursor or a large ligand, or was on Mo or a compound. In all 26 whole reactions that were checked against tabulated enthalpies (of metal halides, carbonyls and RuO₄), all four methods put the way from the gaseous precursor to the film too far uphill, by a mean 1.6 to 1.9 eV a molecule (47% to 57% of the mean size). Their spread doesn't show this error, and how it's shared among the steps is unknown."], "members": [{"member": "Mo(110)", "rev-vdW-DF2": 0.12, "r²SCAN+rVV10": 0.18, "optB88-vdW": 0.08, "RPBE": -0.21}, {"member": "Mo₃Si(110)", "rev-vdW-DF2": -0.13, "r²SCAN+rVV10": -0.08, "optB88-vdW": -0.13, "RPBE": -0.31}, {"member": "Mo₅Si₃(110)", "note": "MoOCl3* is 0.71 eV higher in rev-vdW-DF2 in the lowest pose found with no bond past the usual limit.", "rev-vdW-DF2": -1.18, "r²SCAN+rVV10": -1.26, "optB88-vdW": -1.19, "RPBE": -1.12}, {"member": "hexagonal MoSi₂(10-11)", "note": "MoCl3* moves an atom of the slab by 0.91 Å, so it doesn't simply lie on the face as that was cut.", "rev-vdW-DF2": -0.17, "r²SCAN+rVV10": -0.25, "optB88-vdW": -0.14, "RPBE": -0.21}, {"member": "tetragonal MoSi₂(110)", "rev-vdW-DF2": 0.34, "r²SCAN+rVV10": 0.01, "optB88-vdW": 0.29, "RPBE": 0.25}, {"member": "tetragonal MoSi₂(112)", "rev-vdW-DF2": -1.11, "r²SCAN+rVV10": -1.16, "optB88-vdW": -1.1, "RPBE": -1.28}, {"member": "β-Mo₂N(001)", "rev-vdW-DF2": 0.98, "r²SCAN+rVV10": 1.0, "optB88-vdW": 0.91, "RPBE": 1.03}]}, {"quantity": "the barrier, as the rise from the reactants to the highest of them, the top and the products, in eV"}]}